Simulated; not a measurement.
{"formula": "TiRh3", "space_group": "Pm-3m", "property": "formation and cohesive energy", "units": {"formation energy": "eV per atom", "cohesive energy": "eV per atom"}, "notes": ["The measured volume is a single paper's, mostly at room temperature, and other papers' can differ from it by 1 or 2%.", "These energies are for 0 K, without zero-point motion, and without spin–orbit coupling unless their method names it.", "The starting structure is a measured one from the Crystallography Open Database, with 4 atoms in the primitive cell.", "A method without structure_from relaxed the crystal itself. Its time sums all of its runs on this crystal, with any search of magnetic orders. A method with structure_from starts from that ground state, whose runs its time leaves out, and so does one with relaxed_again_from, which then relaxes the crystal by its own method. Runs on elements and free atoms, which many crystals share, are mostly left out too. Machines differ, so like runs' times can differ severalfold. K-points are counted before symmetry."], "calculated": {"the local density approximation": [{"method": "LDA", "program": "our DFT code", "notes": ["Its PAW files were made for PBE, and in tests two programs' LDA formation energies typically differed by 0.01 eV per atom, and by 0.02 in oxides."], "values": {"formation energy": -0.652}, "volume_above_measured_percent": -4.0, "vCPU_hours": 0.078, "longest_run": "Our DFT code, LDA single point (8 atoms, 432 k-points, spin-polarised, light settings): 9 s on 4 vCPUs (Intel Xeon)"}], "GGAs": [{"method": "AM05", "program": "VASP 6.6.1", "values": {"formation energy": -0.629}, "volume_above_measured_percent": -2.2}, {"method": "BLYP", "program": "our DFT code", "values": {"formation energy": -0.638}, "volume_above_measured_percent": 6.9, "vCPU_hours": 0.15, "longest_run": "Our DFT code, BLYP single point (8 atoms, 432 k-points, spin-polarised, light settings): 18 s on 4 vCPUs (Intel Xeon)"}, {"method": "PBE", "program": "our DFT code", "values": {"formation energy": -0.627}, "volume_above_measured_percent": 2.1, "vCPU_hours": 0.14, "longest_run": "Our DFT code, PBE single point (8 atoms, 432 k-points, spin-polarised, light settings): 17 s on 4 vCPUs (Intel Xeon)"}, {"method": "PBEsol", "program": "our DFT code", "values": {"formation energy": -0.639}, "volume_above_measured_percent": -1.8, "vCPU_hours": 0.084, "longest_run": "Our DFT code, PBEsol single point (8 atoms, 432 k-points, spin-polarised, light settings): 10 s on 4 vCPUs (Intel Xeon)"}, {"method": "revPBE", "program": "our DFT code", "values": {"formation energy": -0.62}, "volume_above_measured_percent": 3.5, "vCPU_hours": 0.15, "longest_run": "Our DFT code, revPBE single point (8 atoms, 432 k-points, spin-polarised, light settings): 17 s on 4 vCPUs (Intel Xeon)"}, {"method": "RPBE", "program": "our DFT code", "values": {"formation energy": -0.617}, "volume_above_measured_percent": 4.1, "vCPU_hours": 0.16, "longest_run": "Our DFT code, RPBE single point (8 atoms, 432 k-points, spin-polarised, light settings): 18 s on 4 vCPUs (Intel Xeon)"}], "GGAs with dispersion forces": [{"method": "BEEF-vdW", "program": "VASP 6.6.1", "values": {"formation energy": -0.617}, "volume_above_measured_percent": 3.5}, {"method": "optB86b-vdW", "program": "VASP 6.6.1", "values": {"formation energy": -0.639}, "volume_above_measured_percent": 0.0}, {"method": "optB88-vdW", "program": "VASP 6.6.1", "values": {"formation energy": -0.646}, "volume_above_measured_percent": 1.9}, {"method": "PBE+D3", "program": "our DFT code", "values": {"formation energy": -0.649}, "volume_above_measured_percent": -1.2, "vCPU_hours": 0.16, "longest_run": "Our DFT code, PBE+D3 single point (8 atoms, 432 k-points, spin-polarised, light settings): 24 s on 4 vCPUs (Intel Xeon)"}, {"method": "rev-vdW-DF2", "program": "VASP 6.6.1", "values": {"formation energy": -0.638}, "volume_above_measured_percent": 0.3}, {"method": "revPBE+D3", "program": "our DFT code", "values": {"formation energy": -0.661}, "volume_above_measured_percent": -2.8, "vCPU_hours": 0.088, "longest_run": "Our DFT code, revPBE+D3 single point (8 atoms, 432 k-points, spin-polarised, light settings): 11 s on 4 vCPUs (Intel Xeon)"}, {"method": "rVV10", "program": "VASP 6.6.1", "values": {"formation energy": -0.614}, "volume_above_measured_percent": 4.5}, {"method": "vdW-DF-cx", "program": "VASP 6.6.1", "values": {"formation energy": -0.64}, "volume_above_measured_percent": -1.2}, {"method": "vdW-DF2", "program": "VASP 6.6.1", "values": {"formation energy": -0.613}, "volume_above_measured_percent": 10.2}, {"method": "vdW-DF3-opt2", "program": "VASP 6.6.1", "values": {"formation energy": -0.639}, "volume_above_measured_percent": 0.0}], "meta-GGAs": [{"method": "LAK", "program": "VASP 6.6.1", "notes": ["Its formation energy is from ω-Ti (space group P6/mmm, ferrimagnetic in LAK, unlike the real metal; LAK puts this form 16 meV per atom lower than hcp Ti) and fcc Rh (space group Fm-3m)."], "values": {"formation energy": -0.625}, "volume_above_measured_percent": 4.5}, {"method": "MS2", "program": "VASP 6.6.1", "values": {"formation energy": -0.668}, "volume_above_measured_percent": -1.0}, {"method": "OFR2", "program": "VASP 6.6.1", "notes": ["In our tests this functional took one or more elements, which it isn't run on, to energies that seem too low by over 0.1 eV per atom. A compound could do the same."], "values": {"formation energy": -0.642}, "volume_above_measured_percent": -1.2}, {"method": "revTPSS", "program": "VASP 6.6.1", "notes": ["In our tests this functional took one or more elements, which it isn't run on, to energies that seem too low by over 0.1 eV per atom. A compound could do the same."], "values": {"formation energy": -0.635}, "volume_above_measured_percent": -1.3}, {"method": "r²SCAN", "program": "our DFT code", "notes": ["Its formation energy is from ω-Ti (space group P6/mmm, lower in r²SCAN than its usual form) and fcc Rh (space group Fm-3m)."], "values": {"formation energy": -0.671, "cohesive energy": 5.92}, "volume_above_measured_percent": -0.1, "vCPU_hours": 0.19, "longest_run": "Our DFT code, r²SCAN single point (8 atoms, 432 k-points, spin-polarised, light settings): 23 s on 4 vCPUs (AMD EPYC)"}, {"method": "r²SCAN", "program": "VASP 6.6.1", "notes": ["Its formation energy is from ω-Ti (space group P6/mmm, lower in r²SCAN than its usual form) and fcc Rh (space group Fm-3m)."], "values": {"formation energy": -0.673, "cohesive energy": 5.9}, "volume_above_measured_percent": -0.1}, {"method": "r²SCAN+D3", "program": "our DFT code", "values": {"formation energy": -0.682}, "volume_above_measured_percent": -1.5, "vCPU_hours": 0.17, "longest_run": "Our DFT code, r²SCAN+D3 single point (8 atoms, 432 k-points, spin-polarised, light settings): 32 s on 4 vCPUs (Intel Xeon)"}, {"method": "r²SCAN+D4", "program": "our DFT code", "values": {"formation energy": -0.666}, "volume_above_measured_percent": -1.0, "vCPU_hours": 0.18, "longest_run": "Our DFT code, r²SCAN+D4 single point (8 atoms, 432 k-points, spin-polarised, light settings): 34 s on 4 vCPUs (Intel Xeon)"}, {"method": "r²SCAN+rVV10", "program": "our DFT code", "notes": ["Its formation energy is from ω-Ti (space group P6/mmm, lower in r²SCAN+rVV10 than its usual form) and fcc Rh (space group Fm-3m)."], "values": {"formation energy": -0.67, "cohesive energy": 6.27}, "volume_above_measured_percent": -1.0, "vCPU_hours": 0.19, "longest_run": "Our DFT code, r²SCAN+rVV10 single point (8 atoms, 432 k-points, spin-polarised, light settings): 26 s on 4 vCPUs (Intel Xeon)"}, {"method": "SCAN", "program": "VASP 6.6.1", "notes": ["Its formation energy is from ω-Ti (space group P6/mmm, ferrimagnetic in SCAN, unlike the real metal; SCAN puts this form 27 meV per atom lower than hcp Ti) and fcc Rh (space group Fm-3m)."], "values": {"formation energy": -0.716}, "volume_above_measured_percent": -1.3}], "hybrid functionals": [{"method": "B3LYP", "program": "our DFT code", "values": {}, "volume_above_measured_percent": 2.7, "vCPU_hours": 1.1, "longest_run": "Our DFT code, B3LYP single point (4 atoms, 500 k-points, spin-polarised): 72 s on 16 vCPUs (Intel Xeon)"}, {"method": "HSE06", "program": "our DFT code", "values": {"formation energy": -0.785}, "volume_above_measured_percent": -1.5, "vCPU_hours": 0.9, "longest_run": "Our DFT code, HSE06 single point (4 atoms, 500 k-points, spin-polarised): 49 s on 16 vCPUs (AMD EPYC)", "notes_on_the_results": {"notes": ["Its formation energy is from ω-Ti (space group P6/mmm, ferrimagnetic in the lowest state that our search found in HSE06, unlike the real metal; HSE06 puts this form 38 meV per atom lower than hcp Ti) and fcc Rh (space group Fm-3m)."]}}, {"method": "HSE06+D3", "program": "our DFT code", "values": {"formation energy": -0.82}, "volume_above_measured_percent": -5.4, "vCPU_hours": 1.1, "longest_run": "Our DFT code, HSE06+D3 relaxation (4 atoms, 500 k-points, 5 steps): 92 s on 16 vCPUs (AMD EPYC)", "notes_on_the_results": {"notes": ["Its formation energy is from ω-Ti (space group P6/mmm, ferrimagnetic in the lowest state that our search found in HSE06+D3, unlike the real metal; HSE06+D3 puts this form 37 meV per atom lower than hcp Ti) and fcc Rh (space group Fm-3m)."]}}, {"method": "HSEsol", "program": "our DFT code", "values": {"formation energy": -0.799}, "volume_above_measured_percent": -3.8, "vCPU_hours": 0.91, "longest_run": "Our DFT code, HSEsol relaxation (4 atoms, 500 k-points, 5 steps): 58 s on 16 vCPUs (AMD EPYC)", "notes_on_the_results": {"notes": ["Its formation energy is from ω-Ti (space group P6/mmm, ferrimagnetic in the lowest state that our search found in HSEsol, unlike the real metal; HSEsol puts this form 27 meV per atom lower than hcp Ti) and fcc Rh (space group Fm-3m)."]}}, {"method": "PBE0", "program": "our DFT code", "values": {}, "volume_above_measured_percent": -1.5, "vCPU_hours": 1.9, "longest_run": "Our DFT code, PBE0 single point (4 atoms, 500 k-points, spin-polarised): 2.1 min on 16 vCPUs (Intel Xeon)"}, {"method": "r²SCAN0", "program": "our DFT code", "values": {}, "volume_above_measured_percent": -2.6, "vCPU_hours": 1.6, "longest_run": "Our DFT code, r²SCAN0 relaxation (4 atoms, 500 k-points, 5 steps): 1.9 min on 16 vCPUs (AMD EPYC)"}, {"method": "r²SCANh", "program": "our DFT code", "values": {}, "volume_above_measured_percent": -1.2, "vCPU_hours": 0.95, "longest_run": "Our DFT code, r²SCANh single point (4 atoms, 500 k-points, spin-polarised): 72 s on 16 vCPUs (AMD EPYC)"}]}}